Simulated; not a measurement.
{"formula": "Zn4InGaO7", "space_group": "P6_3/mmc", "property": "lattice thermal conductivity", "of": {"temperature_K": 600}, "method": {"name": "the phonons' Boltzmann equation with three-phonon, four-phonon and isotope scattering, and wave-like tunnelling between branches, on forces from r²SCAN", "program": "The DFT code, phono3py 4.13 and FourPhonon 1.3, with our own scripts for the force constants", "known_error": "In our test of r²SCAN near 300 K on 44 crystals that are bonded in three dimensions, it lay typically 13% above single crystals' measured values and 50% above polycrystals', and one in ten was off by a factor of 2."}, "notes": ["The crystal is taken as perfectly ordered, and any mixing of its elements on one kind of site, as in a solid solution, would usually lower the conductivity, and greatly if their masses differ widely.", "The conductivity is a mean over directions, for the perfect lattice as it is at 0 K, whether or not that survives to this temperature.", "The force constants were fitted to the forces in 46 randomly displaced supercells, with Born charges found by perturbation theory with r²SCAN.", "The strongest bonds set the cubic forces' share, which says little of a loosely held atom.", "The carriers' medians are weighted by the heat that each mode carries, and that of the free path needn't be the product of the other two. These medians follow whichever modes still carry the heat, so more scattering can raise them.", "Branches are counted from the lowest at each wavevector.", "The phonons' mesh has 243 wavevectors, and a listed mode's share of the heat is that of all its equivalent wavevectors together. The modes nearest Γ also stand for the longer waves that the mesh misses, so their shares, and those of the lowest frequencies, depend on the mesh. The four-phonon rates are sampled at random, so the lifetime and share of a mode that is scattered mostly that way can be far off.", "Tunnelling between branches is in the conductivity, and is left out of the shares of the heat and of the medians. Tunnelling isn't calculated again for any figure in grains, with one isotope or without four-phonon scattering.", "The grains' walls are taken to scatter every phonon.", "Wavevectors q are in the reciprocal axes of the conventional cell.", "The remaining notes are on the crystal's structure and ground state.", "The gap of an oxide of Zn, Cd, In or tetravalent Sn in r²SCAN is often half the real one."], "structure": {"cell": {"a": 3.279, "c": 32.831}, "sites": [["Zn", "4e", 0, 0, 0.1713], ["Zn", "4f", "1/3", "2/3", 0.0928], ["In", "2a", 0, 0, 0], ["Ga", "2c", "1/3", "2/3", 0.25], ["O", "2b", 0, 0, 0.25], ["O", "4e", 0, 0, 0.1114], ["O", "4f", "1/3", "2/3", 0.0331], ["O", "4f", "1/3", "2/3", 0.19]], "relaxed_in": "r²SCAN", "starting_structure": "a calculated one from the Materials Project"}, "values": {"conductivity_W_per_m_K": 9.9, "conductivity_by_axis_W_per_m_K": {"a": 12, "b": 12, "c": 6.2}, "isotopically_pure_conductivity_W_per_m_K": 10, "conductivity_in_100_nm_grains_W_per_m_K": 6.8, "lattice_thermal_diffusivity_mm2_per_s": 3.0, "isochoric_heat_capacity_MJ_per_m3_K": 3.3, "heat_carriers": {"median_free_path_nm": 36, "median_speed_km_per_s": 2.5, "median_lifetime_ps": 13, "percent_of_heat_capacity_that_carries_half_the_heat": 1.2}, "frequency_below_which_heat_is_carried_cm-1": {"50%": 83, "90%": 177}, "percent_of_heat_by_frequency_cm-1": {"0 to 50": 30, "50 to 75": 12, "75 to 100": 26, "100 to 125": 9, "125 to 150": 8, "150 to 175": 5, "175 to 200": 3, "200 to 225": 2, "225 to 250": 1, "over 250": 4}, "percent_of_heat_by_branch": {"1": 11, "2": 11, "3": 7, "4": 7, "5": 6, "6": 3, "7 to 78": 55}, "modes_that_carry_the_most_heat": [{"branch": 11, "at": "q = (1/9, 0, 1/3)", "equivalent_wavevectors": 12, "frequency_cm-1": 83, "speed_km_per_s": 5.1, "lifetime_ps": 13, "percent_of_heat": 5.8}, {"branch": 1, "at": "q = (1/9, 0, 1/3)", "equivalent_wavevectors": 12, "frequency_cm-1": 38, "speed_km_per_s": 2.5, "lifetime_ps": 49, "percent_of_heat": 5.4}, {"branch": 2, "at": "q = (1/9, 0, 1/3)", "equivalent_wavevectors": 12, "frequency_cm-1": 38, "speed_km_per_s": 3.2, "lifetime_ps": 28, "percent_of_heat": 5.0}, {"branch": 12, "at": "q = (1/9, 0, 0)", "equivalent_wavevectors": 6, "frequency_cm-1": 81, "speed_km_per_s": 5.5, "lifetime_ps": 13, "percent_of_heat": 3.9}, {"branch": 2, "at": "q = (1/9, 0, 0)", "equivalent_wavevectors": 6, "frequency_cm-1": 36, "speed_km_per_s": 2.5, "lifetime_ps": 57, "percent_of_heat": 3.5}, {"branch": 1, "at": "q = (1/9, 0, 0)", "equivalent_wavevectors": 6, "frequency_cm-1": 35, "speed_km_per_s": 3.1, "lifetime_ps": 30, "percent_of_heat": 2.9}, {"branch": 10, "at": "q = (0, 0, 1/3)", "equivalent_wavevectors": 2, "frequency_cm-1": 44, "speed_km_per_s": 6.4, "lifetime_ps": 47, "percent_of_heat": 2.5}, {"branch": 15, "at": "q = (1/9, 0, 1/3)", "equivalent_wavevectors": 12, "frequency_cm-1": 88, "speed_km_per_s": 5.0, "lifetime_ps": 10, "percent_of_heat": 2.0}], "heat_capacity_weighted_anharmonic_linewidth_percent_of_frequency": 2.8, "cubic_forces_at_classical_thermal_displacements_percent_of_harmonic": 26, "four_phonon_percent_of_heat_carrying_phonons_scattering": 17, "tunnelling_percent_of_conductivity": 5}, "ground_state": {"method": "r²SCAN", "program": "dft", "energy_above_hull_meV_per_atom": 13, "magnetic_order": "none"}, "notes_on_the_results": {"notes": ["The conductivity would be 21% higher without four-phonon scattering, and unchanged in the relaxation-time approximation.", "A separate calculation of its harmonic spectrum, by frozen waves, found no imaginary mode at its own wavevectors."]}, "run_times": {"this_property": ["Drawing of randomly displaced supercells: 2 s on 4 vCPUs (AMD EPYC).", "r²SCAN single point, 50 runs: from 17 s (78 atoms, 9 k-points) to 3.1 min (130 atoms, 12 k-points) on 16 vCPUs, summing to 53 min.", "r²SCAN DFPT permittivity and Born charges with their ground state (26 atoms, 64 k-points, 800-point k-mesh for the field's response in a reduced basis): 4.6 min on 16 vCPUs (AMD EPYC).", "phono3py and FourPhonon, phonon Boltzmann transport with three-phonon scattering and randomly sampled four-phonon processes, after a fit of force constants to given forces (26 atoms, 243 three-phonon q-points): 6.7 min on 16 vCPUs (AMD EPYC).", "Together these used 17 vCPU-hours."]}}